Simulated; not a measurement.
{"material": "amorphous La₀.₆Y₀.₄O₁.₅ on GaN", "family": "amorphous insulators on GaN and silicon carbide", "design": {"channel": "GaN", "host": "La", "guest": "Y", "share": 0.4, "nitrogen": 0}, "what": "one cell of amorphous La₀.₆Y₀.₄O₁.₅", "formula": "La23Y15O57", "method": "Quenched from the melt with the learned potential PET-MAD, which also gave the vibrations, and relaxed with its cell in r²SCAN (our DFT code). The gap with vibrations is from one snapshot, so its difference from the gap at rest is noisy. A gap is at Γ. It passes over one filled level for every 20 anions, and up to as many empty ones that are spread over fewer than ten atoms. The optical permittivity is from r²SCAN in VASP.", "check_against_measurements": {"summary": "Barriers for holes were compared with 18 photoemission values from three groups, mostly of simple oxides on GaN. A change of insulator within one group's values was 0.63 eV off, against 1.03 eV for predicting no change, but among the metal oxides alone it was hardly better than predicting no change. Barriers for electrons failed the same check (1.6 eV off, no better than no change), and oxynitrides, the interface's own dipole and the other properties are unchecked.", "properties": {"barrier for holes": {"bar": "missed, with an error in a change of 0.63 eV, where 0.5 was allowed and predicting no change gives 1.03", "least_change_taken_as_resolved": "0.65 eV"}}, "failed": {"barrier for electrons": "an error in a change of 1.63 eV, against a bar of 0.50 and 1.60 for predicting no change"}}, "known_limit": "Against 12 measured cases on GaN and SiC, ten of this method's conduction edges were within about 0.8 eV, as often high as low. MgO's was about 3 eV too low, and that of an oxide of Al and Ti 1.5 eV too high. So a change in the barrier for electrons between insulators was no better than predicting none.", "caveats": ["By our own rule, a cell is partly crystallised if its cations' strongest Bragg peak is over half a perfect crystal's. Glassy ones have 0.15 to 0.4 of it, and some lie between.", "The hybrid's gaps of these glasses can miss those of real films by about 2 eV either way. Silica's is 9.9 eV against a measured 8.9 (Afanas'ev and Stesmans, 2000), and MgO's barriers on GaN are 2.3 eV for holes and 0.1 for electrons, against a measured 1.2 and 2.8 (Supardan and colleagues, 2019)."], "quench_ps": 13.8, "partly_crystallised": false, "density_g_cm3": 5.667, "optical_permittivity_zz": 4.075, "gap_ev": {"r2scan": 3.793, "hse06": 4.775, "dielectric_dependent_pbe0": 5.47, "dielectric_dependent_pbe0_with_vibrations": 5.325}, "cations": {"La": {"anions_around": 6.304, "median_bond_angstrom": 2.47}, "Y": {"anions_around": 6.0, "median_bond_angstrom": 2.277}}, "largest_force_left_ev_angstrom": 0.044, "structure_from_learned_potential": {"lattice_angstrom": [[11.664, 0.0, 0.0], [0.0, 11.664, 0.0], [0.0, 0.0, 11.664]], "sites_fractional": [["O", 0.9001, 0.9198, 0.9571], ["O", 0.265, 0.5061, 0.3171], ["Y", 0.9541, 0.7588, 0.8552], ["La", 0.9931, 0.4465, 0.6672], ["La", 0.8564, 0.1277, 0.5002], ["O", 0.8088, 0.6701, 0.2543], ["Y", 0.4068, 0.3506, 0.7557], ["O", 0.5322, 0.4342, 0.1903], ["La", 0.71, 0.3152, 0.7142], ["Y", 0.5969, 0.3571, 0.3719], ["La", 0.4477, 0.0338, 0.872], ["La", 0.3209, 0.3514, 0.4596], ["O", 0.5668, 0.5201, 0.766], ["O", 0.3645, 0.4658, 0.9171], ["La", 0.9403, 0.7749, 0.5671], ["Y", 0.1666, 0.2134, 0.9698], ["Y", 0.6925, 0.1739, 0.9777], ["O", 0.7115, 0.1978, 0.3668], ["O", 0.0216, 0.876, 0.7276], ["O", 0.2706, 0.9764, 0.564], ["O", 0.5476, 0.6672, 0.1096], ["Y", 0.2173, 0.1022, 0.7014], ["La", 0.1353, 0.0272, 0.4233], ["O", 0.8138, 0.67, 0.9828], ["O", 0.9102, 0.5782, 0.5422], ["La", 0.1889, 0.7229, 0.3261], ["O", 0.1892, 0.057, 0.0874], ["O", 0.754, 0.3505, 0.0576], ["Y", 0.4186, 0.8787, 0.4845], ["O", 0.0044, 0.2421, 0.0822], ["O", 0.5838, 0.7715, 0.5543], ["La", 0.5236, 0.1335, 0.5464], ["La", 0.7028, 0.8597, 0.0117], ["Y", 0.724, 0.6122, 0.8131], ["Y", 0.8953, 0.5306, 0.3683], ["O", 0.4659, 0.2155, 0.3469], ["La", 0.1269, 0.4042, 0.2164], ["O", 0.6565, 0.0066, 0.8901], ["O", 0.8308, 0.2153, 0.8635], ["Y", 0.3218, 0.1347, 0.2208], ["La", 0.2196, 0.8621, 0.0068], ["La", 0.4533, 0.33, 0.0377], ["La", 0.9225, 0.052, 0.7849], ["O", 0.5574, 0.2583, 0.8628], ["O", 0.0812, 0.7194, 0.9827], ["O", 0.0835, 0.3738, 0.853], ["O", 0.064, 0.8405, 0.1882], ["O", 0.9576, 0.0861, 0.3185], ["O", 0.3299, 0.727, 0.5479], ["O", 0.4996, 0.1369, 0.1035], ["O", 0.57, 0.9809, 0.4143], ["O", 0.0635, 0.6288, 0.7512], ["O", 0.8035, 0.905, 0.5127], ["La", 0.6801, 0.8073, 0.3767], ["La", 0.4757, 0.5964, 0.5855], ["O", 0.0449, 0.6017, 0.2805], ["O", 0.8417, 0.4615, 0.7981], ["Y", 0.9679, 0.6816, 0.1293], ["O", 0.7122, 0.1104, 0.6408], ["O", 0.1007, 0.827, 0.4674], ["O", 0.9834, 0.3686, 0.3403], ["O", 0.4789, 0.4938, 0.4186], ["Y", 0.4281, 0.5788, 0.2557], ["O", 0.3452, 0.2208, 0.6182], ["O", 0.6293, 0.8986, 0.1988], ["O", 0.7657, 0.0952, 0.1335], ["O", 0.8685, 0.3073, 0.5983], ["O", 0.268, 0.9561, 0.8187], ["O", 0.3197, 0.2054, 0.8566], ["O", 0.276, 0.2929, 0.1118], ["O", 0.4779, 0.7415, 0.3436], ["O", 0.5667, 0.3288, 0.5692], ["O", 0.2139, 0.2127, 0.3485], ["O", 0.6099, 0.7622, 0.8555], ["La", 0.7023, 0.5384, 0.1319], ["La", 0.983, 0.0196, 0.1329], ["O", 0.327, 0.4635, 0.6293], ["O", 0.3316, 0.9521, 0.302], ["O", 0.4876, 0.9794, 0.6733], ["La", 0.4547, 0.6634, 0.9274], ["O", 0.307, 0.7135, 0.1533], ["La", 0.8535, 0.2628, 0.2306], ["La", 0.1671, 0.5495, 0.9087], ["Y", 0.6105, 0.0823, 0.2537], ["La", 0.2146, 0.8043, 0.6887], ["O", 0.0466, 0.0969, 0.5895], ["O", 0.8116, 0.7474, 0.7269], ["O", 0.7503, 0.4353, 0.299], ["O", 0.4258, 0.8786, 0.0027], ["La", 0.6666, 0.898, 0.6859], ["O", 0.0826, 0.1155, 0.8393], ["O", 0.2843, 0.7134, 0.8573], ["Y", 0.4466, 0.8425, 0.1867], ["Y", 0.9199, 0.3664, 0.9541], ["O", 0.0137, 0.5001, 0.0634]]}, "structure_after_r2scan": {"lattice_angstrom": [[12.081, 0.137, -0.006], [0.137, 11.492, -0.034], [-0.006, -0.034, 11.484]], "sites_fractional": [["O", 0.9039, 0.9197, 0.9615], ["O", 0.2628, 0.5094, 0.3141], ["Y", 0.9574, 0.7574, 0.8563], ["La", 0.9862, 0.4408, 0.6641], ["La", 0.8474, 0.1227, 0.4969], ["O", 0.809, 0.6706, 0.2487], ["Y", 0.4116, 0.3505, 0.7559], ["O", 0.5342, 0.4281, 0.1884], ["La", 0.7102, 0.3218, 0.7121], ["Y", 0.5938, 0.3584, 0.3693], ["La", 0.4481, 0.0302, 0.8778], ["La", 0.3231, 0.3567, 0.4612], ["O", 0.5748, 0.5295, 0.7656], ["O", 0.3673, 0.4669, 0.9169], ["La", 0.94, 0.7748, 0.5659], ["Y", 0.167, 0.2134, 0.9744], ["Y", 0.699, 0.1786, 0.9691], ["O", 0.7052, 0.1952, 0.3652], ["O", 0.0246, 0.873, 0.7278], ["O", 0.2684, 0.9784, 0.5642], ["O", 0.54, 0.6607, 0.1041], ["Y", 0.2248, 0.1039, 0.7056], ["La", 0.1315, 0.0325, 0.4278], ["O", 0.8181, 0.6685, 0.9801], ["O", 0.8957, 0.5794, 0.5436], ["La", 0.1863, 0.7204, 0.3263], ["O", 0.1902, 0.0548, 0.094], ["O", 0.7643, 0.3551, 0.0567], ["Y", 0.4186, 0.883, 0.4854], ["O", 0.0047, 0.2397, 0.0822], ["O", 0.5881, 0.7681, 0.5583], ["La", 0.5252, 0.1376, 0.5469], ["La", 0.7126, 0.8638, 0.0129], ["Y", 0.7293, 0.6206, 0.8078], ["Y", 0.8879, 0.5299, 0.3676], ["O", 0.4632, 0.2188, 0.3487], ["La", 0.1219, 0.4, 0.2249], ["O", 0.6539, 0.0098, 0.8905], ["O", 0.8354, 0.2164, 0.8603], ["Y", 0.3199, 0.1321, 0.2257], ["La", 0.2226, 0.8564, 0.0056], ["La", 0.4447, 0.3242, 0.0403], ["La", 0.9384, 0.0573, 0.7789], ["O", 0.5582, 0.2638, 0.8675], ["O", 0.0843, 0.7152, 0.9819], ["O", 0.081, 0.3676, 0.8473], ["O", 0.0659, 0.8375, 0.1903], ["O", 0.9545, 0.0844, 0.3179], ["O", 0.335, 0.7299, 0.5442], ["O", 0.4819, 0.1252, 0.1078], ["O", 0.5679, 0.98, 0.4132], ["O", 0.0607, 0.6228, 0.7446], ["O", 0.803, 0.9077, 0.5108], ["La", 0.6765, 0.8049, 0.3783], ["La", 0.4795, 0.5967, 0.5831], ["O", 0.0394, 0.601, 0.2892], ["O", 0.8423, 0.4637, 0.797], ["Y", 0.9702, 0.6777, 0.13], ["O", 0.706, 0.1157, 0.6397], ["O", 0.1026, 0.8258, 0.4757], ["O", 0.9729, 0.3662, 0.3391], ["O", 0.4722, 0.4921, 0.4142], ["Y", 0.4248, 0.5772, 0.2504], ["O", 0.3487, 0.2222, 0.621], ["O", 0.627, 0.8946, 0.1958], ["O", 0.754, 0.0966, 0.1303], ["O", 0.8613, 0.304, 0.5949], ["O", 0.2749, 0.9542, 0.816], ["O", 0.3219, 0.2069, 0.8632], ["O", 0.2708, 0.2942, 0.1152], ["O", 0.4851, 0.7375, 0.3421], ["O", 0.5627, 0.3371, 0.574], ["O", 0.2123, 0.2169, 0.3545], ["O", 0.6162, 0.7669, 0.8585], ["La", 0.6981, 0.5398, 0.1305], ["La", 0.9918, 0.0175, 0.1295], ["O", 0.3342, 0.4692, 0.6337], ["O", 0.3364, 0.9521, 0.3071], ["O", 0.4877, 0.9818, 0.6714], ["La", 0.4592, 0.6638, 0.9167], ["O", 0.3085, 0.7186, 0.1585], ["La", 0.848, 0.2599, 0.2292], ["La", 0.1715, 0.5451, 0.8997], ["Y", 0.6049, 0.081, 0.2501], ["La", 0.2123, 0.803, 0.6819], ["O", 0.0472, 0.1004, 0.5948], ["O", 0.8165, 0.7602, 0.7304], ["O", 0.7437, 0.4381, 0.3023], ["O", 0.4201, 0.8728, 0.0], ["La", 0.6675, 0.9042, 0.6879], ["O", 0.0931, 0.1035, 0.8478], ["O", 0.284, 0.7071, 0.8528], ["Y", 0.4488, 0.8421, 0.186], ["Y", 0.9241, 0.3693, 0.9539], ["O", 0.0204, 0.4971, 0.0644]]}, "run_times": ["r²SCAN and HSE06 on the channel's crystal in our DFT code (4 atoms): 11 s on 16 vCPUs (Intel Xeon).", "melt, quench and vibrations of the glass with PET-MAD, 6 runs (95 atoms): 1,026 to 1,241 s each on 4 vCPUs (AMD EPYC, Intel Xeon).", "r²SCAN relaxation of the glass in our DFT code, 6 runs (95 atoms): 117 to 526 s each on 16 vCPUs (AMD EPYC).", "levels of the glass in our DFT code, once with HSE06 and twice with dielectric-dependent PBE0, 6 runs (95 atoms): 269 to 451 s each on 16 vCPUs (AMD EPYC).", "melt and quench of the insulator on the channel with PET-MAD, 10 runs (277 atoms): 645 to 2,089 s each on 16 vCPUs (AMD EPYC, Intel Xeon).", "r²SCAN relaxation of the stack in our DFT code, 10 runs (367 atoms): 422 to 1,436 s each on 16 vCPUs (AMD EPYC, Intel Xeon)."]}